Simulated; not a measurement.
{"formula": "Hf4CuC3", "space_group": "P6_3/mmc", "property": "electric field gradients and quadrupole couplings", "method": {"name": "r²SCAN", "program": "dft", "known_error": "In our tests on 74 crystals, 83 quadrupole couplings of various elements lay typically 10% from the measured ones, and within 25% four times in five, though small ones can be far off."}, "notes": ["The gradients are for atoms at rest. Vzz is the tensor's principal value of largest size. A coupling is the size of eQVzz/h, for the isotope's tabulated quadrupole moment Q (Stone, IAEA, INDC(NDS)-0833, 2021). A site's number counts its element's sites in the structure's order.", "Spin–orbit coupling is left out, which can move the gradients at and beside Hf. In our tests it moved some heavy elements' by next to nothing, and Bi's in Bi₂Se₃ by over half."], "caution": "Some of these results are doubtful; see the notes after them.", "structure": {"cell": {"a": 3.289, "c": 23.772}, "sites": [["Hf", "4e", 0, 0, 0.1651], ["Hf", "4f", "1/3", "2/3", 0.0547], ["Cu", "2c", "1/3", "2/3", 0.25], ["C", "2a", 0, 0, 0], ["C", "4f", "1/3", "2/3", 0.6145]], "relaxed_in": "r²SCAN", "starting_structure": "a calculated one from the Open Quantum Materials Database"}, "values": {"sites": {"Hf1": {"Vzz_1e21_V_per_m2": 11.2, "asymmetry": 0.0, "isotope": "177Hf", "quadrupole_coupling_size_MHz": 913, "highest_NQR_line_MHz": 196}, "Hf2": {"Vzz_1e21_V_per_m2": null}, "Cu": {"Vzz_1e21_V_per_m2": -4.44, "asymmetry": 0.0, "Vzz_axis": "along c", "isotope": "63Cu", "quadrupole_coupling_size_MHz": 23.6, "highest_NQR_line_MHz": 11.8}, "C1": {"Vzz_1e21_V_per_m2": 0.44, "asymmetry": 0.0}, "C2": {"Vzz_1e21_V_per_m2": 0.37, "asymmetry": 0.0}}}, "ground_state": {"method": "r²SCAN", "program": "dft", "energy_above_hull_meV_per_atom": 86, "magnetic_order": "none"}, "notes_on_the_results": {"notes": ["In 10²¹ V/m², Vzz comes out as −0.03 (asymmetry 0.00) at Hf2. That isn't given as a value, since it changes much with the k-points.", "By Löwdin's projections, Cu's d orbitals hold 9.66 electrons, and dxy + dx²−y² − (dxz + dyz)/2 − dz² is +0.04, with z along the axis of Vzz. These counts move charge from anions to cations, so they compare only between sites with like neighbours, and to about 0.03 electron. A positive imbalance makes Vzz more positive, but uneven p orbitals, which aren't counted, often outweigh it.", "At Hf1, C1 and C2, a coarser mesh of k-points may change the gradient by up to a quarter, or by 0.04 × 10²¹ V/m² where it is small."]}, "run_times": {"this_property": ["r²SCAN single point with electric field gradients, 2 runs (16 atoms): 22 s (675 k-points) and 36 s (1,083 k-points) on 16 vCPUs (Intel Xeon).", "r²SCAN single point (16 atoms, 675 k-points): 22 s on 16 vCPUs (Intel Xeon).", "Together these used 21 vCPU-minutes."]}}